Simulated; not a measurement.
{"formula": "MgRh2Zn6", "space_group": "C2/m", "property": "Bader charges", "method": {"name": "r²SCAN, with Bader's analysis of the density", "program": "our DFT code", "known_error": "In our tests on over 100 crystals, our DFT code's and VASP's mean charges of an element differed by 0.01 e in the median, and by about 0.3 e at most, in perchlorates, where our DFT code's match a calculation with all the electrons."}, "notes": ["Sites are numbered by element in the order of the structure's list, and are given only where an element's atoms differ by 0.05 e or more.", "A Bader charge is not an oxidation state: in a salt it's usually smaller, and in an alloy it also counts how the atoms share the space.", "Our own script averages the atoms' charges, and gives any maximum of the density on a bond between two like atoms of a non-metal or metalloid to those atoms.", "Electrons between the atoms, as in an electride, count as an atom's unless the density has a maximum there."], "values": {"mean_charges_e": {"Mg": 1.59, "Rh": -0.96, "Zn": 0.06}, "charges_of_unlike_sites_e": {"Zn1": 0.19, "Zn2": 0.13, "Zn3": -0.15}, "mean_basin_volumes_Å3": {"Mg": 5.2, "Rh": 19.3, "Zn": 13.7}}, "structure": {"cell": {"a": 11.877, "b": 3.676, "c": 6.11, "beta": 109.32}, "sites": [["Mg", "2a", 0, 0, 0], ["Rh", "4i", 0.4392, 0, 0.6687], ["Zn", "4i", 0.1044, 0, 0.6551], ["Zn", "4i", 0.2242, 0, 0.3383], ["Zn", "4i", 0.3319, 0, 0.0039]], "relaxed_in": "r²SCAN", "starting_structure": "a calculated one from the Alexandria database"}, "ground_state": {"method": "r²SCAN", "program": "our DFT code", "energy_above_hull_meV_per_atom": 82, "magnetic_order": "none"}, "run_times": {"this_property": ["Our DFT code, r²SCAN single point with Bader charges (9 atoms, 784 k-points): 16 s on 16 vCPUs (AMD EPYC)."]}}